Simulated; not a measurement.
{"formula": "KMgAsO4·6H2O", "space_group": "Pmn2_1", "property": "Seebeck coefficient against doping and temperature", "of": {"carriers": "holes"}, "method": {"name": "Boltzmann equation at a constant relaxation time, on HSE06's bands with spin–orbit coupling, as our own script fitted them to its levels and r²SCAN's", "program": "The DFT code and BoltzTraP2 26.3.1", "known_error": "In our only tests with gaps over 1 eV in r²SCAN, on three oxides and TiCoSb, whose gaps reach 2.2 eV, it fell short of all 14 measured coefficients, typically by a third. Our checks add no k-points between the lines that a note describes, so a value can occasionally be off by several times what they show, above all where many bands cross near an edge, as in a supercell."}, "notes": ["Each mass is that of one parabolic band with as many holes and the same conductivity or Seebeck coefficient.", "The values without an axis are for grains of all orientations side by side.", "While one sign of carrier conducts, the coefficient depends on how the relaxation time changes with energy, and not on its length. The second set of values has scattering in proportion to the density of states, which in doped crystals missed measurements by more, nearly always falling short, and sometimes had the wrong sign.", "Doping only moves the Fermi level in the static crystal's bands, which is crude at 10²¹ per cm³. Phonon drag and polarons are left out, and whether the crystal can be so doped or so heated isn't calculated.", "The remaining notes are on the crystal's structure and ground state.", "The gap in r²SCAN+rVV10 is typically 20 to 30% too narrow, by our tests."], "caution": "Some of these results are doubtful; see the notes after them.", "structure": {"cell": {"a": 7.19, "b": 6.21, "c": 10.773}, "sites": [["K", "2a", 0, 0.0976, -0.0052], ["Mg", "2a", 0, 0.1382, 0.3254], ["H", "4b", 0.1016, 0.7937, 0.4681], ["H", "4b", 0.1113, 0.4905, 0.1968], ["H", "4b", 0.1812, 0.8937, 0.6961], ["H", "4b", 0.1846, 0.6647, 0.9147], ["H", "4b", 0.1899, 0.2905, 0.5293], ["H", "4b", 0.2446, 0.865, 0.2054], ["As", "2a", 0, 0.501, 0.7235], ["O", "2a", 0, 0.3975, 0.2067], ["O", "2a", 0, 0.505, 0.8803], ["O", "2a", 0, 0.7542, 0.6654], ["O", "2a", 0, 0.8305, 0.4134], ["O", "4b", 0.1928, 0.3741, 0.6712], ["O", "4b", 0.2042, 0.0182, 0.2107], ["O", "4b", 0.2138, 0.2377, 0.4431]], "relaxed_in": "r²SCAN+rVV10", "starting_structure": "a calculated one from the Materials Project"}, "values": {"net_doping_per_cm3": [1e+18, 1e+19, 1e+20, 1e+21], "seebeck_coefficient_microvolt_per_K": {"300 K": [826, 628, 430, 234], "600 K": [876, 677, 479, 280], "900 K": [887, 689, 490, 290]}, "seebeck_coefficient_with_scattering_by_density_of_states_microvolt_per_K": {"300 K": [808, 610, 412, 227], "600 K": [894, 695, 497, 300], "900 K": [904, 706, 508, 308]}, "seebeck_coefficient_by_axis_microvolt_per_K": {"a": {"300 K": [817, 619, 421, 225], "600 K": [890, 691, 493, 296], "900 K": [908, 709, 511, 312]}, "b": {"300 K": [836, 638, 440, 244], "600 K": [868, 670, 471, 271], "900 K": [872, 674, 475, 274]}, "c": {"300 K": [null, null, null, null], "600 K": [null, null, null, 271], "900 K": [882, 684, 485, 286]}}, "conductivity_over_relaxation_time_1e18_per_ohm_m_s": {"300 K": [0.00097, 0.0097, 0.097, 0.9], "600 K": [0.00068, 0.0068, 0.068, 0.66], "900 K": [0.00056, 0.0056, 0.055, 0.54]}, "conductivity_over_relaxation_time_by_axis_1e18_per_ohm_m_s": {"a": {"300 K": [0.001, 0.01, 0.1, 0.94], "600 K": [0.00074, 0.0073, 0.073, 0.71], "900 K": [0.00065, 0.0065, 0.065, 0.64]}, "b": {"300 K": [0.0015, 0.015, 0.15, 1.4], "600 K": [0.0011, 0.011, 0.11, 1.0], "900 K": [0.00081, 0.0081, 0.081, 0.79]}, "c": {"300 K": [null, null, null, null], "600 K": [null, null, null, 0.24], "900 K": [0.0002, 0.002, 0.02, 0.19]}}, "fermi_level_below_the_valence_band_top_eV": {"300 K": [-0.2, -0.14, -0.08, -0.02], "600 K": [-0.44, -0.32, -0.2, -0.08], "900 K": [-0.69, -0.52, -0.34, -0.15]}, "conductivity_mass_in_electron_masses": {"300 K": [29, 29, 29, 31], "600 K": [41, 41, 42, 43], "900 K": [51, 51, 51, 52]}, "seebeck_mass_in_electron_masses": {"300 K": [13, 13, 13, 13], "600 K": [9.6, 9.6, 9.6, 9.3], "900 K": [7.0, 7.0, 7.0, 6.8]}, "highest_power_factor_over_relaxation_time_1e10_W_per_m_K2_s": {"300 K": 4.9, "600 K": 5.2, "900 K": 4.6}, "doping_at_that_power_factor_per_cm3": {"300 K": 1e+21, "600 K": 1e+21, "900 K": 1e+21}, "seebeck_coefficient_at_that_power_factor_microvolt_per_K": {"300 K": 234, "600 K": 280, "900 K": 290}, "gap_of_these_bands_eV": 5.97}, "ground_state": {"method": "r²SCAN+rVV10", "program": "dft", "energy_above_hull_meV_per_atom": 22, "magnetic_order": "none"}, "notes_on_the_results": {"notes": ["The holes are so heavy that they may hop rather than move in bands, which the calculation assumes.", "The bands are r²SCAN's, corrected by a fit to HSE06's own levels at 35 k-points. Near the edges the fit misses a point that is left out of it by about 3 meV, on average.", "The bands have a gap of 5.97 eV, against a gap of 4.78 eV in r²SCAN with spin–orbit coupling.", "Within 0.3 eV of their top, the valence bands have maxima at the zone-boundary point k = (0.5, 0.5, 0) (one valley, shared by 2 bands), at the zone-boundary point k = (0, 0.5, 0) (one valley, 0.02 eV lower), at the zone-boundary point k = (0.5, 0.5, 0.5) (one valley, shared by 2 bands, 0.04 eV lower), at the zone-boundary point k = (0, 0.5, 0) (one valley, 0.10 eV lower) and further off at other points. Here k is in the reciprocal axes of the conventional cell. Valleys with a barrier of under 15 meV between them count as one. Where two bands cross, the interpolation can make the crossing look like a valley.", "The sums count the calculated bands' states within 1.2 eV of the band edges, with BoltzTraP2's limit on the Fermi function's argument (fd._FD_XMAX) set to 60. For the second set, our script finds the mean squared velocity at each energy in bins of 0.005 meV, on up to eight randomly shifted k-meshes.", "BoltzTraP2 interpolated the bands from 205 k-points that symmetry leaves distinct, and misses further points near the edges by about 2 meV. The crystal's lattice planes lie up to 10.8 Å apart, so each k-point near a band edge was put on a line of 12 across the zone, at right angles to those planes. As a check, the sums were repeated with lines of half as many, and with a Fourier series that is smoother from one line to the next, each time with other random shifts. That changes the given tables of Seebeck coefficients and conductivities by 5% or less, with a coefficient's size taken as at least 86 μV/K and at most 500. Any that it changes by over 5%, or doesn't give, is null, as is an axis's coefficient wherever its conductivity is. So is any mass or power factor that rests on one, or itself changes by over 10%, or whose best doping isn't settled.", "The highest power factor is sought among the dopings of 10¹⁷ to 10²¹ per cm³ that give the coefficient the carriers' own sign, and leave the Fermi level within 0.5 eV of the gap. At 300, 600 and 900 K it is still rising at one of those limits."]}, "run_times": {"this_property": ["r²SCAN single point (50 atoms, 24 k-points): 24 s on 4 vCPUs (AMD EPYC).", "r²SCAN single point (50 atoms, 90 k-points): 22 s on 16 vCPUs (AMD EPYC).", "r²SCAN single point with band energies, 2 runs (50 atoms, 24 k-points): 15 s (bands at 14 k-points) and 29 s (bands at 58 k-points) on 16 vCPUs (AMD EPYC).", "r²SCAN+SOC single point with band energies, 5 runs (50 atoms, 24 k-points): from 29 s (bands at 4 k-points) to 2.9 min (bands at 72 k-points) on 16 vCPUs (Intel Xeon), summing to 7.9 min.", "Gaussian-process model of a hybrid's correction to the bands, 3 runs: 1 to 2 s each on 4 vCPUs (AMD EPYC), summing to 4 s.", "HSE06+SOC single point with band energies, 4 runs (50 atoms, 8 k-points, light settings): from 3.7 min (bands at 6 k-points) to 8.6 min (bands at 9 k-points) on 32 vCPUs (Intel Xeon), summing to 21 min.", "r²SCAN+SOC single point with band energies, 2 runs (50 atoms, 24 k-points, bands at 62 k-points): 2.3 to 4.9 min each on 16 vCPUs (Intel Xeon).", "BoltzTraP2, band interpolation and Boltzmann transport, 3 runs (50 atoms, 42 bands): from 35 s to 42 s (both of those: 205 irreducible k-points) on 4 vCPUs (AMD EPYC), summing to 1.9 min.", "BoltzTraP2, band interpolation and search for valleys (50 atoms, 42 bands, 87 irreducible k-points): 4 s on 4 vCPUs (AMD EPYC).", "Together these used 16 vCPU-hours."]}}